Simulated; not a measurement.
{"formula": "Zr6AgAu", "space_group": "I4/mmm", "property": "electric field gradients and quadrupole couplings", "method": {"name": "r²SCAN", "program": "dft", "known_error": "These runs use's own PAW data, which differ from the ground state's."}, "notes": ["The gradients are for atoms at rest. Vzz is the tensor's principal value of largest size. A coupling is the size of eQVzz/h, for the isotope's tabulated quadrupole moment Q (Stone, IAEA, INDC(NDS)-0833, 2021). A site's number counts its element's sites in the structure's order.", "Spin–orbit coupling is left out, which can move the gradients at and beside Au. In our tests it moved some heavy elements' by next to nothing, and Bi's in Bi₂Se₃ by over half."], "caution": "Some of these results are doubtful; see the notes after them.", "values": {"sites": {"Zr1": {"Vzz_1e21_V_per_m2": -1.5, "asymmetry": 0.0, "isotope": "91Zr", "quadrupole_coupling_size_MHz": 6.37, "highest_NQR_line_MHz": 1.91}, "Zr2": {"Vzz_1e21_V_per_m2": -1.24, "asymmetry": 0.36, "isotope": "91Zr", "quadrupole_coupling_size_MHz": 5.29, "highest_NQR_line_MHz": 1.55}, "Ag": {"Vzz_1e21_V_per_m2": -5.71, "asymmetry": 0.0}, "Au": {"Vzz_1e21_V_per_m2": -17.0, "asymmetry": 0.0, "Vzz_axis": "along c", "isotope": "197Au", "quadrupole_coupling_size_MHz": 224, "highest_NQR_line_MHz": 112}}}, "structure": {"cell": {"a": 4.546, "c": 16.695}, "sites": [["Zr", "4e", 0, 0, 0.2489], ["Zr", "8g", 0, 0.5, 0.1179], ["Ag", "2a", 0, 0, 0], ["Au", "2b", 0, 0, 0.5]], "relaxed_in": "r²SCAN", "starting_structure": "a calculated one from the Alexandria database"}, "ground_state": {"method": "r²SCAN", "program": "dft", "energy_above_hull_meV_per_atom": 34, "magnetic_order": "none"}, "notes_on_the_results": {"notes": ["By Löwdin's projections in the DFT code, Au's d orbitals hold 9.58 electrons, and dxy + dx²−y² − (dxz + dyz)/2 − dz² is +0.01, with z along the axis of Vzz. These counts move charge from anions to cations, so they compare only between sites with like neighbours, and to about 0.03 electron. A positive imbalance makes Vzz more positive, but uneven p orbitals, which aren't counted, often outweigh it.", "The gradient at Au is less sure than the known error says. Those of linear gold(I) were 11 to 38% too small, and those of square-planar gold(III) up to 1.9 mm/s off, most of all where the measured one is near zero.", "At Zr1, Zr2 and Ag, a coarser mesh of k-points may change the gradient by up to a quarter, or by 0.04 × 10²¹ V/m² where it is small."]}, "run_times": {"this_property": ["r²SCAN single point with electric field gradients (8 atoms, 2,352 k-points): 66 s on 4 vCPUs (Intel Xeon).", "r²SCAN single point with electric field gradients on a coarser k-mesh as a check (8 atoms, 1,125 k-points): 42 s on 4 vCPUs (Intel Xeon).", "r²SCAN single point (8 atoms, 512 k-points): 17 s on 4 vCPUs (AMD EPYC).", "Together these used 8.3 vCPU-minutes."]}}